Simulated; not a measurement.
{"material": "amorphous SiO₂/largely crystalline HfO₂ with an oxide layer of 75% Tc and 25% Te", "family": "dipole layers between amorphous silica and largely crystalline hafnia", "design": {"dopant": "Te", "codopant": "Tc", "share": 75}, "added_cations_1e14_per_cm2": {"Tc": 5.44, "Te": 1.81}, "method": "Learned potentials made this structure. NEP89 quenched the two films, and PET-MAD relaxed them, and then, with every mass set to 25 u, melted the middle of the stack at 5000 K, held it at 3200 K for 4.5 ps, cooled it to 1400 K in 9 ps and then to 100 K, and relaxed it. r²SCAN at 500 eV (PAW, Γ point, dipole correction) then relaxed it for up to 12 steps, towards 0.12 eV/Å. Atoms tagged 0 stayed where the potentials put them, and those tagged 2 moved as one body. The undoped stacks' and crystalline oxides' values were calculated beforehand in the DFT code, with the same PAW files. A threshold shift is the vacuum step of a blank, which is the same stack with a layer of HfO₂, less this stack's. In trials with Tc alone, no chain of bonds joined the silica to the hafnia in 8 of 11 cells. The shift of such a cell is that of two separate faces with the oxide between them, and not of a bonded gate stack.", "check_against_measurements": "This method missed its check: for six elements, differences between mean shifts were 0.32 V off, where 0.25 was allowed and predicting no change gives 0.44. That supports a large change's direction, and not its size. The other quantities are unchecked. No measured shift was compared for Tc. No measured shift was compared for Te.", "limits": "There is no silicon channel, gate metal or fixed charge, and the layer was put at the interface by hand. The potentials have no explicit long-range electrostatics. PET-MAD's energies favour large dipoles more than r²SCAN's do, so it probably exaggerates differences between layers. The slab's free faces can set its gap. The melt's height is fixed by an assumed volume for each oxide, which the added thickness mostly repeats.", "note": "This is one small glass. Its step scatters from glass to glass by 0.6 to 1.2 V, depending on the layer, so only the mean of many is a prediction. A state's shares are as the DFT code divides it among the atoms, and another division would give other shares.", "zero_of_the_shifts": "The blank only adds HfO₂ to HfO₂, which should shift nothing, yet its vacuum step lies 0.26 ± 0.05 V from that of the stack with no layer, for an unknown cause. So the zero of these shifts is unsure by about that much, and those from the blank were mostly more negative than the measured ones.", "left_out_of_the_mean_because": "the gap was under 0.2 eV", "r2SCAN": {"vacuum_step_hafnia_less_silica_eV": -2.141, "slab_gap_eV": 0.013, "highest_filled_state_shares": {"O": 0.96, "Si": 0.04, "Hf": 0.0, "Tc": 0.0, "Te": 0.0}, "lowest_empty_state_shares": {"O": 0.44, "Si": 0.0, "Hf": 0.03, "Tc": 0.53, "Te": 0.0}, "threshold_shift_V": 0.758, "largest_force_left_eV_per_angstrom": 0.106, "dopants": {"Tc": {"effective_coordination_number": 3.99, "oxygen_bond_angstrom": 1.743, "share_of_its_oxygens_on_Si": 0.0, "share_of_its_oxygens_on_Hf": 0.6}, "Te": {"effective_coordination_number": 3.16, "oxygen_bond_angstrom": 1.927, "share_of_its_oxygens_on_Si": 0.0, "share_of_its_oxygens_on_Hf": 0.67}}, "Si_O_Si_bridges": 47, "oxygens_on_one_Si": 2, "O_O_bonds": 0}, "structure_from_the_learned_potentials": {"cell_angstrom": [10.5, 10.5, 32.0], "elements": "O O O O O O O O Si O Si O O O Si O Si O O Si O Si O O Si Si Si O O O Si O O O Si O Si O O O Si O O O O O O O O Si Si Si Si O Si O O O O Si O O Si O Si O Si O O O Si Si Hf O O Hf Hf O O O O Hf O O O O O Hf O Hf O O O O Hf O O Hf O Hf O Hf O O O O O O Hf O O O O Hf Hf Hf O Hf O O Hf O O O Hf O Hf O O O Hf Hf O O Hf O Hf O O O Hf O Hf O O O O O O Tc O O O O O O O O O Tc Te O Te O O O O O Tc O O Tc Tc O Tc O O", "tags": "001010101101101100101000000111100101010101101000101000101111001110101011212122221212212111121121211212122211222212112122112122122122112111121211111111111111111111111111111111111", "positions_angstrom": [[5.346, 7.885, 5.626], [6.791, 5.822, 6.027], [8.366, 10.177, 10.51], [0.037, 2.566, 6.842], [6.315, 6.272, 12.086], [3.437, 4.273, 8.261], [8.728, 5.349, 12.258], [1.665, 0.792, 5.874], [3.752, 8.942, 11.352], [7.015, 1.868, 10.305], [1.586, 2.216, 6.636], [7.277, 4.901, 10.063], [0.714, 9.248, 11.08], [2.336, 8.826, 7.372], [8.181, 0.986, 9.515], [1.698, 3.318, 10.07], [7.77, 0.373, 6.475], [4.191, 5.452, 6.002], [6.826, 3.584, 12.33], [1.474, 7.513, 7.849], [2.743, 2.472, 12.276], [8.383, 5.905, 6.296], [7.542, 0.557, 8.07], [5.347, 9.317, 7.822], [9.937, 8.491, 6.086], [5.214, 8.133, 8.937], [2.143, 9.734, 6.011], [0.441, 3.962, 12.193], [5.081, 8.65, 12.204], [3.93, 8.522, 9.801], [0.619, 10.334, 12.297], [5.153, 6.782, 8.022], [8.458, 3.424, 8.161], [0.58, 1.331, 11.69], [2.932, 2.97, 9.076], [3.364, 0.016, 11.374], [5.375, 6.476, 6.425], [7.607, 8.614, 12.386], [8.534, 5.994, 7.921], [2.647, 7.885, 11.869], [9.028, 3.075, 6.663], [5.192, 1.622, 12.307], [9.866, 4.947, 9.926], [8.937, 9.77, 6.176], [0.418, 6.6, 11.705], [9.098, 7.178, 5.549], [3.725, 9.862, 5.57], [1.899, 6.135, 7.069], [9.613, 1.667, 9.447], [8.52, 4.809, 9.032], [6.385, 7.844, 11.669], [2.922, 4.879, 6.83], [5.168, 9.394, 6.194], [10.449, 7.977, 7.541], [8.288, 10.065, 12.126], [0.84, 8.941, 5.307], [6.414, 7.968, 10.033], [7.57, 0.924, 12.699], [9.674, 10.028, 12.954], [1.307, 2.767, 11.546], [6.382, 10.398, 5.761], [2.355, 1.893, 8.022], [1.292, 7.733, 10.981], [4.049, 2.232, 9.996], [6.7, 2.026, 11.878], [8.192, 1.866, 5.967], [3.834, 1.573, 11.477], [2.261, 3.598, 6.038], [1.546, 7.283, 9.447], [8.988, 4.465, 5.812], [10.145, 5.203, 11.508], [7.255, 5.008, 11.691], [3.84, 2.433, 26.268], [8.407, 4.946, 17.889], [2.551, 4.186, 26.638], [0.083, 4.251, 21.16], [1.174, 4.185, 25.168], [0.052, 9.435, 24.872], [7.832, 5.928, 24.677], [7.826, 9.43, 24.677], [1.344, 0.713, 23.081], [3.836, 9.433, 26.269], [6.63, 6.197, 21.016], [5.305, 5.934, 24.87], [4.991, 7.683, 26.689], [8.395, 2.009, 16.861], [2.578, 9.433, 24.685], [5.336, 4.535, 21.352], [1.328, 4.125, 23.001], [7.594, 6.122, 19.244], [6.454, 0.301, 22.945], [7.796, 7.682, 26.629], [6.822, 7.733, 23.104], [0.28, 0.804, 15.802], [1.174, 7.686, 25.17], [9.286, 9.694, 20.815], [2.546, 0.683, 26.64], [2.403, 9.575, 22.586], [1.756, 7.698, 23.063], [3.842, 5.933, 26.266], [7.58, 2.242, 21.68], [6.425, 4.184, 25.163], [3.989, 9.154, 21.442], [10.237, 7.686, 26.693], [4.992, 4.184, 26.69], [2.548, 7.686, 26.641], [9.176, 4.188, 22.8], [0.74, 5.745, 16.24], [9.085, 9.433, 26.261], [2.582, 5.937, 24.684], [0.054, 2.435, 24.872], [5.301, 9.435, 24.873], [2.049, 3.338, 20.675], [9.087, 2.434, 26.261], [2.138, 10.294, 15.41], [8.146, 3.175, 18.665], [4.988, 0.684, 26.692], [2.629, 2.38, 22.55], [7.795, 0.686, 26.626], [10.235, 0.684, 26.69], [2.584, 5.806, 22.528], [7.032, 9.25, 18.156], [7.798, 4.186, 26.639], [9.15, 5.727, 20.706], [6.418, 0.685, 25.16], [7.829, 2.442, 24.678], [7.954, 9.345, 22.595], [0.057, 5.936, 24.877], [10.239, 4.182, 26.692], [10.288, 2.22, 21.829], [1.172, 0.685, 25.168], [9.086, 5.932, 26.264], [4.049, 6.032, 21.303], [6.523, 4.484, 22.968], [6.421, 7.685, 25.16], [3.864, 0.77, 22.903], [10.324, 7.649, 20.677], [9.299, 7.682, 22.429], [8.651, 7.855, 19.416], [2.58, 2.431, 24.686], [7.918, 6.022, 22.551], [5.302, 2.435, 24.872], [5.11, 0.347, 21.437], [1.114, 6.027, 21.103], [3.61, 5.972, 16.473], [1.687, 10.181, 13.532], [2.684, 0.826, 20.558], [5.591, 4.12, 16.619], [9.82, 3.283, 19.581], [0.335, 7.245, 16.854], [6.762, 9.514, 20.824], [1.301, 8.526, 16.066], [1.541, 8.948, 20.661], [0.56, 7.254, 18.582], [4.114, 10.012, 15.728], [9.216, 7.534, 16.528], [3.863, 3.962, 22.725], [3.896, 4.458, 18.82], [2.209, 10.096, 18.13], [9.227, 0.508, 16.517], [3.116, 2.319, 19.392], [9.522, 10.177, 18.02], [4.695, 1.348, 15.953], [4.643, 2.42, 20.63], [9.07, 0.616, 23.297], [7.731, 1.081, 19.352], [2.833, 1.718, 15.728], [3.332, 7.778, 18.911], [8.832, 2.282, 22.787], [8.257, 10.08, 15.531], [4.601, 10.122, 19.317], [3.042, 9.335, 19.446], [7.953, 9.832, 19.439], [6.726, 4.08, 19.706], [4.723, 5.273, 17.506], [5.856, 6.479, 18.112], [4.852, 1.644, 17.768]]}, "structure_after_r2SCAN": {"cell_angstrom": [10.5, 10.5, 32.0], "elements": "O O O O O O O O Si O Si O O O Si O Si O O Si O Si O O Si Si Si O O O Si O O O Si O Si O O O Si O O O O O O O O Si Si Si Si O Si O O O O Si O O Si O Si O Si O O O Si Si Hf O O Hf Hf O O O O Hf O O O O O Hf O Hf O O O O Hf O O Hf O Hf O Hf O O O O O O Hf O O O O Hf Hf Hf O Hf O O Hf O O O Hf O Hf O O O Hf Hf O O Hf O Hf O O O Hf O Hf O O O O O O Tc O O O O O O O O O Tc Te O Te O O O O O Tc O O Tc Tc O Tc O O", "tags": "001010101101101100101000000111100101010101101000101000101111001110101011212122221212212111121121211212122211222212112122112122122122112111121211111111111111111111111111111111111", "positions_angstrom": [[5.346, 7.885, 5.626], [6.791, 5.822, 6.027], [8.314, 10.203, 10.494], [0.037, 2.566, 6.842], [6.307, 6.296, 12.086], [3.437, 4.273, 8.261], [8.703, 5.294, 12.273], [1.665, 0.792, 5.874], [3.696, 8.922, 11.329], [6.982, 1.901, 10.27], [1.586, 2.216, 6.636], [7.272, 4.919, 10.056], [0.647, 9.261, 10.999], [2.336, 8.826, 7.372], [8.153, 1.011, 9.504], [1.704, 3.326, 10.072], [7.77, 0.373, 6.475], [4.191, 5.452, 6.002], [6.727, 3.612, 12.296], [1.474, 7.513, 7.849], [2.718, 2.43, 12.274], [8.383, 5.905, 6.296], [7.542, 0.557, 8.07], [5.347, 9.317, 7.822], [9.937, 8.491, 6.086], [5.214, 8.133, 8.937], [2.143, 9.734, 6.011], [0.466, 3.99, 12.2], [5.009, 8.625, 12.201], [3.912, 8.485, 9.79], [0.541, 10.35, 12.206], [5.153, 6.782, 8.022], [8.458, 3.424, 8.161], [0.514, 1.361, 11.637], [2.932, 2.97, 9.076], [3.319, -0.002, 11.331], [5.375, 6.476, 6.425], [7.524, 8.672, 12.404], [8.534, 5.994, 7.921], [2.568, 7.9, 11.85], [9.028, 3.075, 6.663], [5.17, 1.571, 12.269], [9.855, 4.919, 9.942], [8.937, 9.77, 6.176], [0.334, 6.633, 11.698], [9.098, 7.178, 5.549], [3.725, 9.862, 5.57], [1.899, 6.135, 7.069], [9.585, 1.699, 9.459], [8.52, 4.809, 9.032], [6.338, 7.866, 11.673], [2.922, 4.879, 6.83], [5.168, 9.394, 6.194], [10.449, 7.977, 7.541], [8.222, 10.102, 12.103], [0.84, 8.941, 5.307], [6.404, 7.996, 10.042], [7.576, 1.002, 12.661], [9.616, 10.03, 12.899], [1.293, 2.774, 11.536], [6.382, 10.398, 5.761], [2.355, 1.893, 8.022], [1.224, 7.743, 10.952], [4.044, 2.231, 9.995], [6.65, 2.057, 11.836], [8.192, 1.866, 5.967], [3.803, 1.542, 11.45], [2.261, 3.598, 6.038], [1.523, 7.26, 9.443], [8.988, 4.465, 5.812], [10.125, 5.2, 11.517], [7.225, 5.023, 11.679], [2.956, 2.718, 25.761], [7.508, 5.153, 17.35], [1.667, 4.471, 26.131], [-0.774, 4.537, 20.654], [0.29, 4.47, 24.661], [-0.832, 9.72, 24.365], [6.948, 6.213, 24.17], [6.942, 9.715, 24.17], [0.468, 0.998, 22.566], [2.952, 9.718, 25.762], [5.754, 6.476, 20.483], [4.421, 6.219, 24.363], [4.106, 7.968, 26.182], [7.819, 2.239, 16.37], [1.694, 9.718, 24.178], [4.455, 4.838, 20.831], [0.45, 4.4, 22.493], [6.759, 6.335, 18.723], [5.589, 0.573, 22.436], [6.912, 7.967, 26.123], [5.938, 8.014, 22.585], [-0.318, 0.874, 15.401], [0.289, 7.971, 24.663], [8.449, 9.922, 20.355], [1.661, 0.968, 26.133], [1.521, 9.871, 22.08], [0.862, 7.996, 22.554], [2.958, 6.218, 25.759], [6.755, 2.502, 21.241], [5.541, 4.47, 24.656], [3.125, 9.437, 20.948], [9.353, 7.971, 26.186], [4.108, 4.469, 26.184], [1.664, 7.971, 26.134], [8.292, 4.458, 22.318], [-0.115, 5.784, 15.834], [8.201, 9.718, 25.754], [1.698, 6.222, 24.178], [-0.83, 2.72, 24.365], [4.417, 9.72, 24.366], [1.197, 3.596, 20.171], [8.203, 2.719, 25.755], [1.643, 10.37, 15.367], [7.311, 3.386, 18.171], [4.104, 0.969, 26.186], [1.796, 2.681, 22.057], [6.911, 0.971, 26.119], [9.351, 0.969, 26.183], [1.705, 6.104, 22.033], [6.254, 9.526, 17.597], [6.914, 4.471, 26.132], [8.286, 5.999, 20.219], [5.534, 0.97, 24.654], [6.944, 2.727, 24.171], [7.094, 9.605, 22.083], [-0.827, 6.221, 24.37], [9.355, 4.468, 26.185], [9.456, 2.486, 21.296], [0.287, 0.97, 24.661], [8.202, 6.217, 25.757], [3.192, 6.366, 20.857], [5.636, 4.77, 22.448], [5.537, 7.97, 24.653], [2.993, 1.055, 22.381], [9.433, 7.921, 20.178], [8.42, 7.929, 21.947], [7.784, 8.094, 18.912], [1.696, 2.716, 24.179], [7.019, 6.301, 22.037], [4.418, 2.72, 24.365], [4.264, 0.634, 20.923], [0.25, 6.296, 20.611], [2.632, 6.388, 16.152], [1.584, 10.205, 13.444], [1.84, 1.082, 19.991], [4.568, 4.474, 16.06], [8.978, 3.577, 19.078], [-0.443, 7.327, 16.391], [5.9, 9.794, 20.314], [0.651, 8.526, 15.674], [0.71, 9.215, 20.153], [-0.301, 7.384, 18.132], [3.62, 10.242, 15.706], [8.486, 7.73, 15.975], [2.99, 4.274, 22.23], [3.159, 4.805, 18.442], [1.397, 10.222, 17.619], [8.604, 0.706, 16.078], [2.285, 2.593, 18.899], [8.8, 10.406, 17.6], [4.063, 1.614, 15.718], [3.76, 2.7, 20.194], [8.191, 0.895, 22.823], [6.954, 1.337, 18.868], [2.19, 1.87, 15.562], [2.549, 7.958, 18.522], [8.049, 2.557, 22.302], [7.612, 10.28, 15.12], [3.772, 10.347, 18.832], [2.235, 9.522, 18.999], [7.105, 10.065, 18.938], [5.939, 4.324, 19.258], [3.828, 5.631, 17.045], [5.042, 6.785, 17.583], [4.222, 2.046, 17.512]]}, "run_times": ["melt and quench of 2 cells with the learned potential PET-MAD, 64 runs (177 atoms): 2,347 to 5,969 s each on 4 vCPUs (AMD EPYC, Intel Xeon).", "r²SCAN relaxation, 125 runs (177 atoms): 145 to 1,381 s each on 16 vCPUs (AMD EPYC, Intel Xeon).", "HSE06 single point, 3 runs (177 atoms): 746 to 1,164 s each on 16 vCPUs (AMD EPYC)."]}